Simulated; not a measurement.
{"formula": "Cs2SnAs2Se9", "space_group": "P2_1", "property": "effective masses", "method": {"name": "r²SCAN+rVV10 without spin–orbit coupling or phonons, as the bare bands' conductivity masses, averaged over each edge's carriers at 300 K", "program": "The DFT code and BoltzTraP2 26.3.1", "known_error": "In our tests against HSE06 with spin–orbit coupling, r²SCAN's mean masses were 8% off for the electrons of 12 semiconductors and 13% off for the holes of nine, which were mostly too light."}, "notes": ["A carrier's mass is the harmonic mean over directions.", "The distance to the next band is the least at one k-point, among the states within 0.1 eV of the edge.", "Coordinates of k are in the reciprocal axes of the conventional cell."], "caution": "The crystal's structure or ground state is in some doubt; see the notes after the results.", "values": {"electron_mass_mₑ": 0.49, "electron_masses_by_direction_mₑ": {"along b": 0.33, "at 15° from the normal to the bc plane": 0.57, "at 15° from c": 0.72}, "electron_density_of_states_mass_mₑ": 0.48, "effective_density_of_conduction_states_at_300_K_per_cm3": 8.4e+18, "conduction_bottom_at": "Γ", "distance_to_the_next_conduction_band_eV": 0.46, "hole_mass_mₑ": 2.6, "hole_masses_by_direction_mₑ": {"at 6° from the normal to the ab plane": 1.4, "at 6° from a": 3.7, "along b": 7.1}, "hole_density_of_states_mass_mₑ": 3.3, "effective_density_of_valence_states_at_300_K_per_cm3": 1.5e+20, "valence_top_at": "zone-boundary point k = (0.5, 0, −0.5)", "distance_to_the_next_valence_band_eV": 0.0}, "structure": {"cell": {"a": 7.137, "b": 17.52, "c": 7.746, "beta": 116.39}, "sites": [["Cs", "2a", 0.0801, 0, 0.0065], ["Cs", "2a", 0.2993, 0.2326, 0.737], ["Sn", "2a", 0.3272, 0.6289, 0.6211], ["As", "2a", 0.1816, 0.4377, 0.5572], ["As", "2a", 0.373, 0.8478, 0.6673], ["Se", "2a", 0.0402, 0.0429, 0.5002], ["Se", "2a", 0.1932, 0.6912, 0.2654], ["Se", "2a", 0.2014, 0.7513, 0.7494], ["Se", "2a", 0.2652, 0.8224, 0.3267], ["Se", "2a", 0.2676, 0.3033, 0.1698], ["Se", "2a", 0.2787, 0.1772, 0.2792], ["Se", "2a", 0.3779, 0.4403, 0.916], ["Se", "2a", 0.4038, 0.5711, 0.974], ["Se", "2a", 0.4373, 0.5005, 0.4902]], "relaxed_in": "r²SCAN+rVV10", "starting_structure": "a measured one from the Crystallography Open Database"}, "ground_state": {"method": "r²SCAN+rVV10", "program": "dft", "energy_above_hull_meV_per_atom": 0, "magnetic_order": "none"}, "notes_on_the_results": {"notes": ["The remaining notes are on the crystal's structure and ground state.", "At its size, the gap in r²SCAN+rVV10 is typically 20 to 40% too narrow, by our tests, and can be under half the real one."]}, "run_times": {"this_property": ["r²SCAN+rVV10 single point with band energies, 6 runs (28 atoms, 30 k-points): from 53 s (bands at 30 k-points) to 8.1 min (bands at 320 k-points) on 16 vCPUs (Intel Xeon), summing to 28 min.", "BoltzTraP2, band interpolation and Boltzmann transport (28 atoms, 6 bands, 550 irreducible k-points): 13 s on 4 vCPUs (AMD EPYC).", "Together these used 7.5 vCPU-hours."]}}